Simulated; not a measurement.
{"formula": "Sr3Sc2O6", "space_group": "I4/mmm", "property": "vacancy", "of": {"defect": "O vacancy", "site": ["O", "4e", 0, 0, 0.3013], "charge": 0}, "method": {"name": "r²SCAN supercell, relaxed in a fixed cell", "program": "dft", "known_error": "In 25 pure metals the vacancy's energy was 0.3 eV from the measured one on average and up to 1.1 eV off, and O's in twelve oxides 0.8 eV and up to 1.9; no alloy or metallic compound was checked, and of magnetic compounds only two oxides, whose O vacancies were 0.3 and 0.9 eV too high."}, "notes": ["It is in a supercell of 99 atoms that repeats every 12.2 Å.", "In the compound the chemical potential of O is at most its element's, and wherever it is lower, the vacancy costs less by as much.", "Only the neutral defect was calculated, though in a crystal with a gap a charged one may cost less.", "An element's sites are numbered in the order in which the structure lists them.", "The remaining notes are on the crystal's structure and ground state.", "The gap in r²SCAN is typically 20 to 30% too narrow, by our tests."], "values": {"formation_energy_with_its_atom_put_in_its_element_eV": 6.19, "the_same_with_no_atom_moved_eV": 6.54, "element_as": "O₂ molecules", "change_of_net_moment_muB": 0.0}, "structure": {"cell": {"a": 4.056, "c": 20.066}, "sites": [["Sr", "2a", 0, 0, 0], ["Sr", "4e", 0, 0, 0.1811], ["Sc", "4e", 0, 0, 0.3986], ["O", "4e", 0, 0, 0.3013], ["O", "8g", 0, 0.5, 0.0826]], "relaxed_in": "r²SCAN", "starting_structure": "a calculated one, made by putting other elements into a structure from the Materials Project or the Crystallography Open Database and relaxing it with the learned potential PET-OMat"}, "ground_state": {"method": "r²SCAN", "program": "dft", "energy_above_hull_meV_per_atom": 35, "magnetic_order": "none"}, "notes_on_the_results": {"notes": ["Of the sites that DFT relaxed, the cheapest is O1.", "Relaxing moves the nearest atom, Sc, by 0.06 Å inwards. The distances that shorten by 0.4 Å or more, to under 3.6 Å, are 2 O–O from 4.06 to 3.53 Å.", "The crystal's gap in r²SCAN is 3.03 eV, and the vacancy leaves 2.0 electrons in it, about 2.1 eV above the valence band.", "A learned potential (PET-OMat) gave DFT its first guesses, and found no other low minimum by pushing the atoms around this vacancy. Also relaxed: O2, 0.54 eV higher (its largest move is O's 0.69 Å and its highest filled level lies about 2.5 eV above the valence band)."]}, "run_times": {"this_property": ["The learned potential PET-OMat, relaxations of a supercell with a vacancy (98 atoms, 2 defect positions): 1.7 min on 16 vCPUs (AMD EPYC).", "r²SCAN relaxation in a fixed cell, 8 runs (9 k-points): from 40 s (99 atoms, 6 steps) to 2.8 min (98 atoms, spin-polarised, 5 steps) on 16 vCPUs (AMD EPYC), summing to 14 min.", "r²SCAN single point, 12 runs: from 25 s (99 atoms, 16 k-points) to 3.0 min (98 atoms, 9 k-points, spin-polarised) on 16 vCPUs (AMD EPYC), summing to 18 min.", "r²SCAN single point, 2 runs (11 atoms): 6 s (81 k-points) and 6 s (144 k-points) on 4 vCPUs (AMD EPYC).", "Together these used 9.0 vCPU-hours.", "Its runs, timed or not, include those on the perfect crystal, but not any shared ones behind its element's energy."]}}